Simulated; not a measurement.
{"formula": "Sr2YRhO6", "space_group": "Fm-3m", "property": "magnetic ground state among collinear orders", "method": {"name": "r²SCAN", "program": "dft", "known_error": "On oxides and halides that come out as metals without a U in our tests, it told rightly whether a magnet has a net moment or is an antiferromagnet in 25 of 44, and gave moments to 32 of 38 that have no magnetic order. Its competing phases and elements may have used any of our builds. Put on one zero, their energies agreed within 0.13 meV per atom in nine of ten, but about one magnetic run in fifty ended in another state."}, "notes": ["The moments are spins alone, and a site's is that within a sphere whose radius is about 0.4 of its atom's shortest bond. That holds only a third to three quarters of a 4d or 5d ion's spin.", "Without a U, r²SCAN can turn an insulating oxide or halide with moments into a metal.", "r²SCAN can give a metal moments that are too large, or that the real one lacks, and can choose the wrong order."], "caution": "Some of these results are doubtful; see the notes after them.", "values": {"magnetic_order": "ferromagnetic", "kind_of_order_is_decided_in_this_method": true, "net_moment_μB_per_formula_unit": 2.0, "magnetisation_T": 0.17, "site_moments_μB": {"Rh": 0.95, "O": 0.12}, "spin_polarisation_at_fermi_level_percent": -100, "whole_band_gap_of_the_insulating_spin_eV": 3.14, "list_of_orders": [{"order": "parallel spins", "energy_meV_per_magnetic_atom": 0}, {"order": "spins opposed in 1/4 of the Rh–Rh pairs at 5.80 Å", "energy_meV_per_magnetic_atom": 21}, {"order": "spins opposed in half of the Rh–Rh pairs at 5.80 Å", "energy_meV_per_magnetic_atom": 42}, {"order": "spins opposed in 2/3 of the Rh–Rh pairs at 5.80 Å", "energy_meV_per_magnetic_atom": 95}]}, "structure": {"cell": {"a": 8.205}, "sites": [["Sr", "8c", 0.25, 0.25, 0.25], ["Y", "4a", 0, 0, 0], ["Rh", "4b", 0.5, 0.5, 0.5], ["O", "24e", 0.2646, 0, 0]], "relaxed_in": "r²SCAN", "starting_structure": "a calculated one from the Alexandria database"}, "ground_state": {"method": "r²SCAN", "program": "dft", "energy_above_hull_meV_per_atom": 33}, "notes_on_the_results": {"notes": ["By their coarse meshes of k-points, the list's energies can be several meV off.", "The polarisation is averaged over about 0.1 eV, and is negative since it favours the minority spin.", "The crystal lies 33 meV per atom above another structure of this formula, one from Alexandria in space group P2_1/c.", "This is the lowest state found from nine collinear starts. The list's distances and energies, per Rh, are from rougher runs with fewer k-points, on the structure relaxed from parallel spins. With the two compared states relaxed and with the full k-points, the best other state of short period (spins opposed in half of the pairs at 5.80 Å) lies 32 meV per Rh higher. An order that turns over less often, as with two layers up and two down, or unevenly, as with one spin in four, lies closer to parallel spins, at +17.7 meV per Rh with the full k-points, but isn't counted as the best other state. The list leaves out the state without moments, which lies at +259.", "The Rh ions lie on a symmetry axis and, by a rough count from the net moment, may have their d level partly filled. Uniform strains that split it led to no clearly lower state, but no run started from a Jahn–Teller distortion that alternates from ion to ion. So r²SCAN could have missed a gap that needs such a distortion, or an order of the orbitals or charges.", "It is a half-metal, with its gap in the majority spin.", "The ground state leaves out spin–orbit coupling, which is strong on Rh, and can change or remove the moments, and with them the order and any gap."]}}